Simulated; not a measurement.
{"formula": "AgCrF6", "space_group": "P-1", "property": "relaxed structure and formation energy", "method": {"name": "r²SCAN+U (U = 1 eV on Cr)", "program": "dft", "known_error": "On oxides and halides with a U in our tests, it missed measured formation enthalpies by 0.03 eV per atom and volumes by 1% on average. Its competing phases and elements may have used any of our builds. Put on one zero, their energies agreed within 0.13 meV per atom in nine of ten, but about one magnetic run in fifty ended in another state."}, "notes": ["A learned potential took the relaxation's first steps, and DFT finished it. No distortion of lower symmetry was looked for, except any that an order of spins or orbitals brings, so the crystal may be unstable against one.", "The hull is built from a list of measured and predicted phases of these elements, in the same method. Most of those were relaxed by a learned potential and then loosely by DFT, which in a few left the potential's cell as it was.", "The energies of the metals with a U, and of O₂, F₂ and Cl₂, each have a shift that is fitted to measured formation enthalpies.", "In our tests on fluorides of Cr and Co, the method favoured the metal's higher valence by about 0.2 eV per metal atom, which bears on the energy above the hull.", "A label such as F1 counts that element's sites, in the structure's order.", "The formation energy is relative to fcc Ag, Cr's fitted energy and F₂'s fitted energy.", "r²SCAN+U can choose the wrong magnetic order, or give one to a crystal that really has none."], "caution": "Some of these results are doubtful; see the notes after them.", "structure": {"cell": {"a": 4.903, "b": 5.095, "c": 5.399, "alpha": 64.86, "beta": 88.52, "gamma": 60.37}, "sites": [["Ag", "1a", 0, 0, 0], ["Cr", "1f", 0.5, 0, 0.5], ["F", "2i", 0.1278, 0.1432, 0.2808], ["F", "2i", 0.2645, 0.1644, 0.7346], ["F", "2i", 0.4522, 0.4058, 0.287]], "relaxed_in": "r²SCAN+U (U = 1 eV on Cr)", "before_relaxation": {"source": "a calculated one, made by putting other elements into a structure from the Materials Project or the Crystallography Open Database and relaxing it with the learned potential PET-OMat", "space_group": "P-1", "cell": {"a": 5.116, "b": 5.305, "c": 5.465, "alpha": 63.9, "beta": 89.81, "gamma": 62.13}, "sites": [["Ag", "1a", 0, 0, 0], ["Cr", "1f", 0.5, 0, 0.5], ["F", "2i", 0.1349, 0.1375, 0.2655], ["F", "2i", 0.2699, 0.139, 0.7357], ["F", "2i", 0.4431, 0.404, 0.2908]]}}, "values": {"formation_energy_eV_per_atom": -2.159, "energy_above_hull_meV_per_atom": 0, "band_gap_eV": 0.71, "gap_is_direct": false, "least_direct_gap_eV": 0.73, "density_g_per_cm3": 4.41, "volume_Å3_per_atom": 12.9, "magnetic_order": "ferrimagnetic", "kind_of_order_is_decided_in_this_method": true, "net_moment_μB_per_formula_unit": 1.0, "dimensions_of_bonding": 3, "is_polar": false, "nearest_neighbours_Å": {"Cr–F": 1.78, "Ag–F": 2.1}, "neighbours": {"Ag": "6 F (2 at 2.10, 2 at 2.16 and 2 at 2.46 Å) [AgF₆ octahedron, uneven bonds, angles 84 to 96°]", "Cr": "6 F (2 at 1.78, 2 at 1.82 and 2 at 1.87 Å) [CrF₆ octahedron]", "F1": "1 Cr at 1.82 Å and 1 Ag at 2.16 Å (Cr–F–Ag 136°)", "F2": "1 Cr at 1.87 Å and 1 Ag at 2.10 Å (Cr–F–Ag 130°)", "F3": "1 Cr at 1.78 Å and 1 Ag at 2.46 Å (Cr–F–Ag 137°)"}, "shortest_distances_of_other_pairs_Å": {"Ag–Cr": 3.6}, "lowest_mixture_of_other_formulas": [{"formula": "CrF4", "space_group": "C2/c", "share_of_atoms": 0.625, "formation_energy_eV_per_atom": -2.607, "structure_is_from": "the Materials Project"}, {"formula": "AgF2", "space_group": "Pbca", "share_of_atoms": 0.375, "formation_energy_eV_per_atom": -1.342, "structure_is_from": "the Materials Project"}], "energy_above_that_mixture_meV_per_atom": -27}, "notes_on_the_results": {"notes": ["Through its 6 F, Ag shares corners with 6 Cr. Through its 6 F, Cr shares corners with 6 Ag.", "No other structure of this formula was found to lie lower.", "Occupations of the d shells' natural orbitals, out of 1 for each spin, with U = 1 eV on Cr: Cr, majority 0.95, 0.93, 0.37, 0.32, 0.30 and minority 0.30, 0.27, 0.20, 0.15, 0.14.", "The electrons with a U may settle in several states, and this is the lowest that a search found in this cell.", "The band gap is indirect, from a point near k = (0.6, 0.56, 0.34) to a point near k = (0.18, 0.36, −0.27). At their nearest, the two edges' k-points lie 0.29 Å⁻¹ apart. Both edges of the gap belong to the majority spin. The least direct gap within one spin lies at a point near k = (0.3, 0.38, 0.63). Here k is in the reciprocal axes of the conventional cell.", "The crystal has moments on Ag, which has no U, and in our tests on such compounds the gap in r²SCAN+U was typically a third of HSE06's."]}, "run_times": {"relaxation_and_ground_state": ["r²SCAN+U single point, 8 runs (8 atoms): from 5 s (48 k-points, spin-polarised, light settings) to 22 s (96 k-points, spin-polarised) on 4 vCPUs (AMD EPYC), summing to 1.7 min.", "r²SCAN+U single point, 28 runs (spin-polarised): from 6 s (8 atoms, 224 k-points, light settings) to 40 s (32 atoms, 96 k-points) on 16 vCPUs, summing to 6.5 min.", "r²SCAN+U search for the lowest filling of the orbitals, 2 runs (8 atoms, 3×3×3 k-mesh, spin-polarised, light settings): 9 to 79 s each on 4 vCPUs (AMD EPYC).", "r²SCAN+U relaxation, 3 runs (spin-polarised): from 16 s (8 atoms, 180 k-points, 8 steps) to 88 s (32 atoms, 48 k-points, 10 steps) on 16 vCPUs (AMD EPYC), summing to 2.3 min.", "r²SCAN+U single point with band energies, 3 runs (8 atoms, 384 k-points, spin-polarised): from 9 s (bands at 15 k-points) to 16 s (bands at 656 k-points) on 16 vCPUs (AMD EPYC), summing to 39 s.", "Together these used 2.7 vCPU-hours."]}}